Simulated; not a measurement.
{"material": "amorphous SiO₂/largely crystalline HfO₂ with an oxide layer of 75% Sr and 25% Y", "family": "dipole layers between amorphous silica and largely crystalline hafnia", "design": {"dopant": "Y", "codopant": "Sr", "share": 75}, "added_cations_1e14_per_cm2": {"Sr": 5.44, "Y": 1.81}, "method": "Learned potentials made this structure. NEP89 quenched the two films, and PET-MAD relaxed them, and then, with every mass set to 25 u, melted the middle of the stack at 5000 K, held it at 3200 K for 4.5 ps, cooled it to 1400 K in 9 ps and then to 100 K, and relaxed it. r²SCAN at 500 eV (PAW, Γ point, dipole correction) then relaxed it for up to 12 steps, towards 0.12 eV/Å. Atoms tagged 0 stayed where the potentials put them, and those tagged 2 moved as one body. The undoped stacks' and crystalline oxides' values were calculated beforehand in the DFT code, with the same PAW files. A threshold shift is the vacuum step of a blank, which is the same stack with a layer of HfO₂, less this stack's.", "check_against_measurements": "This method missed its check: for six elements, differences between mean shifts were 0.32 V off, where 0.25 was allowed and predicting no change gives 0.44. That supports a large change's direction, and not its size. The other quantities are unchecked. Measured with Sr alone, in other stacks: the most negative of five caps of unknown dose (Kirsch et al., Applied Physics Letters, 2008), whose shifts were 0.25 to 0.6 V in size (Sivasubramani et al., VLSI Symposium 2007). Measured with Y alone, in other stacks: −0.14 V for 0.1 nm of its oxide, and −0.22 V for 0.7 nm (Zheng et al., IEEE Transactions on Electron Devices, 2022).", "limits": "There is no silicon channel, gate metal or fixed charge, and the layer was put at the interface by hand. The potentials have no explicit long-range electrostatics. PET-MAD's energies favour large dipoles more than r²SCAN's do, so it probably exaggerates differences between layers. The slab's free faces can set its gap. The melt's height is fixed by an assumed volume for each oxide, which the added thickness mostly repeats.", "note": "This is one small glass. Its step scatters from glass to glass by 0.6 to 1.2 V, depending on the layer, so only the mean of many is a prediction. A state's shares are as the DFT code divides it among the atoms, and another division would give other shares.", "zero_of_the_shifts": "The blank only adds HfO₂ to HfO₂, which should shift nothing, yet its vacuum step lies 0.26 ± 0.05 V from that of the stack with no layer, for an unknown cause. So the zero of these shifts is unsure by about that much, and those from the blank were mostly more negative than the measured ones.", "threshold_shift_of_all_cells_V": {"mean": -1.021, "standard_error": 0.069, "cells": 126, "mean_from_the_stack_with_no_layer": -0.76}, "r2SCAN": {"vacuum_step_hafnia_less_silica_eV": -0.241, "slab_gap_eV": 3.946, "highest_filled_state_shares": {"O": 0.96, "Si": 0.0, "Hf": 0.04, "Sr": 0.0, "Y": 0.0}, "lowest_empty_state_shares": {"O": 0.46, "Si": 0.01, "Hf": 0.5, "Sr": 0.03, "Y": 0.0}, "threshold_shift_V": -0.643, "largest_force_left_eV_per_angstrom": 0.078, "dopants": {"Sr": {"effective_coordination_number": 5.17, "oxygen_bond_angstrom": 2.551, "share_of_its_oxygens_on_Si": 0.56, "share_of_its_oxygens_on_Hf": 0.63}, "Y": {"effective_coordination_number": 5.08, "oxygen_bond_angstrom": 2.272, "share_of_its_oxygens_on_Si": 0.44, "share_of_its_oxygens_on_Hf": 0.67}}, "Si_O_Si_bridges": 41, "oxygens_on_one_Si": 15, "O_O_bonds": 0}, "structure_from_the_learned_potentials": {"cell_angstrom": [10.5, 10.5, 29.0], "elements": "O Si O O O O Si O O O Si O O Si O O Si Si Si O O Si O O O Si Si O Si O O O Si O O Si Si O O Si O Si O Si O O O O Si Si O O Si O O Si O O Si O O O O O O O Si O O O Si O O O Hf O O O O O Hf O O Hf O O Hf O O O Hf O O O Hf O O O Hf O Hf O O O O O O O O O O O Hf O O Hf Hf Hf O O Hf O O Hf Hf Hf Hf Hf Hf Hf O O O Hf Hf Hf O O O O O O Hf O O Sr O Y O Sr O O Sr O Sr Y Sr O O O Sr", "tags": "01001000101100110111010010110011010010011000100000010010000101110110111111221222111211221221211221211122211212222211212222212122211111112111121211111111111111111", "positions_angstrom": [[7.891, 5.193, 6.379], [9.169, 3.141, 9.815], [6.822, 0.282, 8.108], [1.609, 0.13, 8.059], [2.13, 1.159, 10.206], [0.536, 1.276, 5.938], [8.693, 3.921, 7.043], [8.406, 7.182, 8.08], [3.257, 7.492, 15.27], [0.491, 7.145, 7.972], [5.59, 6.172, 11.301], [7.943, 2.018, 9.845], [2.058, 3.404, 5.429], [9.74, 7.282, 9.019], [10.396, 6.209, 10.106], [6.826, 9.014, 10.171], [4.563, 2.6, 8.317], [3.264, 8.221, 11.271], [1.255, 6.082, 10.96], [4.574, 7.405, 11.905], [5.439, 8.671, 7.812], [7.857, 8.176, 11.065], [3.94, 5.146, 5.29], [1.858, 6.798, 5.699], [2.487, 5.525, 10.005], [4.308, 0.776, 5.989], [4.438, 0.645, 16.761], [3.246, 9.77, 11.615], [6.03, 9.64, 8.962], [7.02, 7.79, 5.906], [8.336, 8.945, 15.242], [4.356, 1.472, 12.04], [7.302, 1.797, 8.375], [9.235, 8.327, 10.172], [4.41, 7.724, 5.544], [0.564, 7.515, 6.376], [8.232, 9.775, 13.814], [9.622, 7.086, 5.748], [4.414, 2.258, 5.24], [3.745, 0.833, 10.642], [8.048, 8.734, 12.554], [1.221, 1.483, 8.861], [6.127, 2.892, 8.415], [3.434, 6.524, 6.026], [7.15, 6.714, 11.238], [3.928, 3.719, 7.363], [5.436, 10.142, 5.631], [4.317, 1.161, 7.58], [8.194, 6.815, 6.5], [3.628, 3.622, 5.774], [8.135, 2.38, 7.091], [1.031, 5.05, 12.157], [0.884, 2.815, 6.358], [3.536, 6.479, 7.636], [10.342, 2.062, 9.504], [1.424, 10.497, 6.437], [8.848, 4.271, 8.604], [2.868, 0.084, 5.701], [5.616, 8.594, 6.195], [5.621, 0.98, 17.815], [0.703, 9.109, 6.118], [6.978, 0.311, 13.841], [9.064, 3.78, 11.268], [4.84, 10.443, 9.769], [10.112, 3.799, 6.27], [4.075, 2.46, 9.828], [3.611, 6.449, 9.205], [1.507, 2.741, 7.874], [5.066, 6.012, 9.74], [4.568, 1.816, 15.613], [3.495, 6.576, 16.606], [3.264, 7.964, 9.675], [10.17, 5.365, 14.416], [2.081, 10.361, 14.738], [10.158, 0.658, 22.23], [8.411, 10.042, 21.944], [9.855, 4.481, 17.738], [6.659, 9.72, 23.755], [8.409, 7.318, 21.752], [8.406, 2.068, 21.744], [9.652, 9.092, 16.815], [2.958, 0.484, 17.472], [8.593, 2.349, 18.437], [4.908, 8.572, 23.333], [9.767, 0.823, 16.309], [4.212, 3.39, 18.331], [1.407, 8.574, 23.336], [1.407, 4.795, 21.946], [1.892, 7.4, 11.8], [4.907, 10.043, 21.941], [8.407, 3.319, 23.33], [7.179, 4.933, 17.716], [8.408, 4.793, 21.944], [3.797, 6.024, 19.757], [8.323, 4.406, 19.223], [3.159, 2.027, 23.7], [3.162, 7.278, 23.708], [9.569, 5.927, 19.994], [6.658, 5.907, 22.235], [3.348, 1.098, 20.141], [10.445, 2.608, 17.359], [0.634, 8.118, 15.812], [4.905, 4.795, 21.945], [6.654, 7.279, 23.703], [6.657, 2.027, 23.698], [1.186, 2.638, 15.803], [10.297, 0.459, 20.162], [4.904, 7.319, 21.748], [1.198, 2.177, 18.665], [4.905, 2.068, 21.744], [10.154, 2.026, 23.703], [1.407, 10.044, 21.943], [3.157, 0.658, 22.229], [1.404, 7.321, 21.754], [2.984, 4.565, 14.248], [9.903, 3.88, 13.132], [8.409, 8.571, 23.334], [4.31, 7.971, 19.729], [3.156, 9.72, 23.756], [1.404, 2.071, 21.746], [4.906, 3.319, 23.33], [10.159, 9.718, 23.759], [10.155, 7.276, 23.712], [8.045, 7.62, 19.516], [10.157, 5.909, 22.238], [1.714, 0.29, 19.303], [1.406, 3.322, 23.332], [6.659, 0.656, 22.228], [3.156, 5.91, 22.237], [8.434, 0.773, 19.597], [9.061, 7.354, 17.757], [6.431, 3.469, 19.736], [6.566, 0.656, 20.193], [5.345, 4.972, 18.741], [2.393, 9.186, 16.356], [5.055, 1.951, 19.556], [6.657, 4.468, 23.758], [6.891, 5.936, 20.044], [3.319, 7.731, 17.763], [2.189, 5.58, 16.664], [4.782, 5.639, 16.824], [10.157, 4.467, 23.76], [0.544, 1.06, 14.554], [3.156, 4.468, 23.76], [4.495, 9.703, 16.046], [7.288, 1.721, 15.837], [5.464, 4.768, 12.032], [3.189, 3.568, 16.091], [0.917, 9.515, 17.867], [3.11, 3.599, 12.021], [9.627, 0.054, 13.607], [0.726, 2.434, 13.143], [8.455, 5.864, 15.922], [2.811, 9.134, 19.914], [0.989, 6.392, 18.646], [1.638, 6.216, 14.276], [6.699, 2.642, 12.136], [8.524, 9.594, 18.616], [8.296, 3.217, 14.101], [6.198, 8.243, 19.169], [4.535, 10.205, 13.697]]}, "structure_after_r2SCAN": {"cell_angstrom": [10.5, 10.5, 29.0], "elements": "O Si O O O O Si O O O Si O O Si O O Si Si Si O O Si O O O Si Si O Si O O O Si O O Si Si O O Si O Si O Si O O O O Si Si O O Si O O Si O O Si O O O O O O O Si O O O Si O O O Hf O O O O O Hf O O Hf O O Hf O O O Hf O O O Hf O O O Hf O Hf O O O O O O O O O O O Hf O O Hf Hf Hf O O Hf O O Hf Hf Hf Hf Hf Hf Hf O O O Hf Hf Hf O O O O O O Hf O O Sr O Y O Sr O O Sr O Sr Y Sr O O O Sr", "tags": "01001000101100110111010010110011010010011000100000010010000101110110111111221222111211221221211221211122211212222211212222212122211111112111121211111111111111111", "positions_angstrom": [[7.891, 5.193, 6.379], [9.177, 3.141, 9.813], [6.822, 0.282, 8.108], [1.609, 0.13, 8.059], [2.136, 1.168, 10.199], [0.536, 1.276, 5.938], [8.693, 3.921, 7.043], [8.406, 7.182, 8.08], [3.538, 7.562, 15.011], [0.491, 7.145, 7.972], [5.61, 6.217, 11.271], [7.94, 2.032, 9.844], [2.058, 3.404, 5.429], [9.74, 7.282, 9.019], [10.401, 6.233, 10.118], [6.838, 9.023, 10.162], [4.563, 2.6, 8.317], [3.273, 8.27, 11.228], [1.279, 6.13, 10.949], [4.613, 7.48, 11.848], [5.439, 8.671, 7.812], [7.89, 8.194, 11.036], [3.94, 5.146, 5.29], [1.858, 6.798, 5.699], [2.502, 5.563, 9.991], [4.308, 0.776, 5.989], [4.74, 0.712, 16.523], [3.248, 9.815, 11.571], [6.03, 9.64, 8.962], [7.02, 7.79, 5.906], [8.55, 8.936, 15.107], [4.416, 1.479, 12.006], [7.302, 1.797, 8.375], [9.256, 8.365, 10.136], [4.41, 7.724, 5.544], [0.564, 7.515, 6.376], [8.425, 9.827, 13.724], [9.622, 7.086, 5.748], [4.414, 2.258, 5.24], [3.754, 0.84, 10.634], [8.073, 8.759, 12.515], [1.221, 1.483, 8.861], [6.127, 2.892, 8.415], [3.434, 6.524, 6.026], [7.181, 6.735, 11.223], [3.928, 3.719, 7.363], [5.436, 10.142, 5.631], [4.317, 1.161, 7.58], [8.194, 6.815, 6.5], [3.628, 3.622, 5.774], [8.135, 2.38, 7.091], [1.08, 5.113, 12.154], [0.884, 2.815, 6.358], [3.536, 6.479, 7.636], [10.328, 2.041, 9.483], [1.424, 10.497, 6.437], [8.848, 4.271, 8.604], [2.868, 0.084, 5.701], [5.616, 8.594, 6.195], [5.906, 1.063, 17.589], [0.703, 9.109, 6.118], [7.221, 0.412, 13.778], [9.105, 3.824, 11.241], [4.848, 10.446, 9.757], [10.112, 3.799, 6.27], [4.059, 2.47, 9.815], [3.628, 6.478, 9.198], [1.507, 2.741, 7.874], [5.096, 6.059, 9.71], [4.828, 1.909, 15.404], [3.895, 6.709, 16.365], [3.282, 8.0, 9.636], [10.203, 5.466, 14.408], [2.332, 10.472, 14.549], [10.492, 0.86, 21.971], [8.745, 10.244, 21.684], [10.34, 4.506, 17.78], [6.993, 9.922, 23.496], [8.744, 7.52, 21.492], [8.74, 2.271, 21.485], [9.96, 9.147, 16.622], [3.269, 0.548, 17.227], [8.854, 2.411, 18.175], [5.242, 8.774, 23.073], [10.005, 0.83, 16.088], [4.592, 3.546, 18.019], [1.741, 8.776, 23.077], [1.741, 4.998, 21.687], [1.908, 7.46, 11.749], [5.242, 10.245, 21.682], [8.741, 3.522, 23.071], [7.588, 4.98, 17.46], [8.742, 4.995, 21.685], [4.176, 6.164, 19.484], [8.685, 4.531, 19.025], [3.493, 2.229, 23.44], [3.496, 7.48, 23.449], [9.905, 6.151, 19.777], [6.992, 6.109, 21.976], [3.674, 1.269, 19.878], [10.719, 2.665, 17.187], [0.943, 8.16, 15.61], [5.24, 4.997, 21.685], [6.989, 7.481, 23.444], [6.991, 2.23, 23.438], [1.313, 2.725, 15.535], [10.642, 0.692, 19.893], [5.238, 7.522, 21.489], [1.648, 2.261, 18.299], [5.24, 2.271, 21.485], [10.488, 2.228, 23.444], [1.741, 10.246, 21.684], [3.491, 0.86, 21.97], [1.738, 7.524, 21.494], [3.102, 4.574, 14.155], [9.964, 3.974, 13.1], [8.743, 8.774, 23.075], [4.671, 8.113, 19.455], [3.49, 9.922, 23.497], [1.738, 2.273, 21.487], [5.24, 3.522, 23.07], [10.494, 9.92, 23.5], [10.489, 7.478, 23.453], [8.404, 7.74, 19.264], [10.491, 6.112, 21.978], [2.054, 0.392, 19.079], [1.74, 3.524, 23.073], [6.994, 0.858, 21.969], [3.49, 6.112, 21.977], [8.748, 0.864, 19.371], [9.295, 7.407, 17.464], [6.755, 3.622, 19.498], [6.879, 0.824, 19.941], [5.729, 5.121, 18.465], [2.681, 9.261, 16.137], [5.379, 2.112, 19.303], [6.991, 4.67, 23.498], [7.244, 6.068, 19.779], [3.655, 7.869, 17.51], [2.643, 5.652, 16.531], [5.299, 5.958, 16.57], [10.491, 4.669, 23.501], [0.735, 1.077, 14.347], [3.49, 4.67, 23.5], [4.811, 9.77, 15.812], [7.505, 1.923, 15.772], [5.476, 4.828, 12.014], [3.337, 3.52, 15.972], [1.223, 9.594, 17.654], [3.109, 3.594, 11.994], [9.859, -0.012, 13.418], [0.748, 2.494, 12.967], [8.222, 6.268, 15.539], [3.176, 9.277, 19.667], [1.372, 6.459, 18.468], [1.744, 6.242, 14.302], [6.723, 2.7, 12.161], [8.921, 9.663, 18.447], [8.32, 3.341, 13.983], [6.545, 8.356, 18.875], [4.838, 10.107, 13.491]]}, "run_times": ["melt and quench of 2 cells with the learned potential PET-MAD, 64 runs (161 atoms): 2,506 to 7,075 s each on 4 vCPUs (AMD EPYC, Intel Xeon).", "r²SCAN relaxation, 128 runs (161 atoms): 135 to 1,122 s each on 16 vCPUs (AMD EPYC, Intel Xeon).", "HSE06 single point, 4 runs (161 atoms): 545 to 1,214 s each on 16 vCPUs (AMD EPYC, Intel Xeon)."]}